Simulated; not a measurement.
{"formula": "KCuO2", "space_group": "Cmcm", "property": "quasiparticle band gap", "method": {"name": "G₀W₀ from r²SCAN with the DFT code's correction for the incomplete basis, without phonons or spin–orbit coupling, but for the values that name the coupling", "program": "The DFT code, with the basis correction from", "known_error": "In our tests on 40 compounds of Cu, G₀W₀ from r²SCAN with the basis correction and the self-energy's diagonal alone missed 26 measured band gaps by 0.3 eV on average (by 14% in the median) and by 0.8 at worst, and was too wide in 6 and too narrow in 20. It lay from 0.19 eV below to 0.78 eV above the 14 measured optical gaps, which excitons can lower, and differed from them by 7% in the median. Spin–orbit coupling was included in those tests."}, "notes": ["For the gap with spin–orbit coupling, each band edge is moved as the coupling moves it in r²SCAN.", "Excitons absorb light below this gap: by some tens of meV in a covalent semiconductor, by up to several tenths of an eV in an oxide, and by 1 to 4 eV where molecular ions or separate groups, such as NO₂⁻ or VO₄³⁻, hold them.", "Coordinates of k are in the reciprocal axes of the conventional cell."], "caution": "The crystal's structure or ground state is in some doubt; see the notes after the results.", "values": {"band_gap_eV": 3.2, "gap_type": "indirect", "valence_top_at": "Γ", "conduction_bottom_at": "zone-boundary point k = (0, 1, 0.5)", "least_direct_gap_eV": 3.54, "least_direct_gap_at": "near k = (0, 1, 0.43)", "numerical_error_eV": 0.25, "quasiparticle_weight_at_valence_top": 0.69, "quasiparticle_weight_at_conduction_bottom": 0.71, "gap_between_the_same_states_in_r²SCAN_eV": 1.27, "gap_between_the_same_states_with_bare_exchange_eV": 12.5, "band_gap_with_spin_orbit_eV": 3.2, "least_direct_gap_with_spin_orbit_eV": 3.54}, "structure": {"cell": {"a": 4.419, "b": 11.592, "c": 5.393}, "sites": [["K", "4c", 0, 0.1981, 0.25], ["Cu", "4c", 0, 0.4977, 0.25], ["O", "8f", 0, 0.3949, -0.0044]], "relaxed_in": "r²SCAN", "starting_structure": "a measured one from the Crystallography Open Database"}, "ground_state": {"method": "r²SCAN", "program": "dft", "energy_above_hull_meV_per_atom": 0, "band_gap_eV": 1.27, "magnetic_order": "none"}, "notes_on_the_results": {"notes": ["On 96 k-points, with the screening and the empty bands cut off at 100 eV, G₀W₀'s gap is an unconverged 3.30 eV between the final edge states. Extrapolating the mesh, from 48 and 96 points, changes that by −0.03 eV. The DFT code's own correction for the incomplete basis, taken from two further runs on that finer mesh, one without it and one with it and with the program's own choice of bands and screening cutoff, changes it by −0.06 eV. The numerical error is about ±0.25 eV, mostly from the basis. The basis's share of that error isn't measured for this crystal, but is taken as 40% of the correction, and at least 0.25 eV.", "G₀W₀ more than doubles r²SCAN's gap, so it depends more than usual on that start. In our tests on 14 such crystals (with an extrapolated basis), a start from HSE06 gave 0.1 to 1.3 eV more, with a median of 0.45.", "The compact d levels of Cu converge very slowly with the basis in GW, so where they form a band edge, the gap rests on the DFT code's correction for that basis, and may be off by a few tenths of an eV.", "Spin–orbit coupling changes r²SCAN's gap by under 0.02 eV.", "As is usual, this G₀W₀ takes only the self-energy's diagonal, and linearises the quasiparticle equation. The weights Z are from the runs without the basis correction.", "The DFT code gives the quasiparticle levels and their correction for the basis, and our own scripts extrapolate them in k-points and interpolate them onto a denser mesh of k-points.", "The remaining notes are on the crystal's structure and ground state.", "Learned potentials relaxed some other structures of this formula and put them higher, and DFT didn't calculate them, so one may still be lower."]}, "run_times": {"this_property": ["G₀W₀@r²SCAN quasiparticle energies with their ground state (8 atoms, 48 k-points, 354 bands, 100 eV screening cutoff): 21 s on 4 vCPUs (AMD EPYC).", "G₀W₀@r²SCAN quasiparticle energies with their ground state (8 atoms, 96 k-points, 354 bands, 100 eV screening cutoff): 13 s on 16 vCPUs (AMD EPYC).", "r²SCAN single point with band energies, 2 runs (8 atoms, 72 k-points): 6 s (bands at 3 k-points) and 10 s (bands at 27 k-points) on 4 vCPUs (AMD EPYC).", "G₀W₀@r²SCAN quasiparticle energies without the basis correction, with their ground state (8 atoms, 96 k-points, 354 bands, 100 eV screening cutoff): 52 s on 4 vCPUs (Intel Xeon).", "G₀W₀@r²SCAN quasiparticle energies with the basis correction, with their ground state (8 atoms, 96 k-points, 229 bands, 100 eV screening cutoff): 51 s on 4 vCPUs (Intel Xeon).", "r²SCAN+SOC single point with band energies (8 atoms, 72 k-points, with a search for the band edges over many further k-points): 8 s on 16 vCPUs (AMD EPYC).", "Together these used 15 vCPU-minutes."]}}